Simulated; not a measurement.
{"formula": "Sr3SF3", "space_group": "R-3", "property": "effective masses", "method": {"name": "r²SCAN without spin–orbit coupling or phonons, as the bare bands' conductivity masses, averaged over each edge's carriers at 300 K", "program": "The DFT code and BoltzTraP2 26.3.1", "known_error": "We have no test on bands as narrow as its holes', whose masses depend strongly on the functional, and whose real carriers often hop as small polarons, while in our tests the electrons' masses of 12 semiconductors were 8% off HSE06's."}, "notes": ["A carrier's mass is the harmonic mean over directions.", "The distance to the next band is the least at one k-point, among the states within 0.1 eV of the edge.", "Coordinates of k are in the reciprocal axes of the conventional cell.", "The remaining notes are on the crystal's structure and ground state.", "The gap in r²SCAN is typically 20 to 30% too narrow, by our tests."], "values": {"electron_mass_mₑ": 1.7, "electron_masses_by_direction_mₑ": {"in the ab plane": 1.6, "along c": 2.0}, "electron_density_of_states_mass_mₑ": 1.6, "effective_density_of_conduction_states_at_300_K_per_cm3": 4.9e+19, "conduction_bottom_at": "zone-boundary point k = (0, 0, 1.5)", "distance_to_the_next_conduction_band_eV": 0.39, "hole_mass_mₑ": 4.2, "hole_masses_by_direction_mₑ": {"in the ab plane": 3.6, "along c": 6.5}, "hole_density_of_states_mass_mₑ": 12, "effective_density_of_valence_states_at_300_K_per_cm3": 1e+21, "valence_top_at": "zone-boundary point k = (0, 0.5, 1)", "distance_to_the_next_valence_band_eV": "over 3"}, "structure": {"cell": {"a": 7.192, "c": 20.649}, "sites": [["Sr", "18f", -0.0002, 0.3307, 0.4142], ["S", "6c", 0, 0, 0.1666], ["F", "18f", -0.0006, 0.3344, 0.6268]], "relaxed_in": "r²SCAN", "starting_structure": "a calculated one from the Alexandria database"}, "ground_state": {"method": "r²SCAN", "program": "dft", "energy_above_hull_meV_per_atom": 60, "magnetic_order": "none"}, "notes_on_the_results": {"notes": ["Holes, whose edge lies at the zone-boundary point k = (0, 0.5, 1): 3.61 mₑ in the ab plane and 6.54 along c, with a harmonic mean of 4.24. Their density-of-states mass, with all bands and valleys, is 11.7 mₑ. At the edge's own wavevector, the next band lies 3.32 eV lower. Among the states within 0.1 eV of the edge, that vertical distance falls to about 3.20 eV."]}, "run_times": {"this_property": ["r²SCAN single point with band energies, 2 runs (14 atoms, 50 k-points): 10 s (bands at 1 k-point) and 14 s (bands at 35 k-points) on 4 vCPUs (AMD EPYC).", "r²SCAN single point with band energies, 4 runs (14 atoms, 50 k-points): from 12 s (bands at 265 k-points) to 18 s (bands at 271 k-points) on 16 vCPUs (AMD EPYC), summing to 64 s.", "BoltzTraP2, band interpolation and Boltzmann transport (14 atoms, 3 bands, 531 irreducible k-points): 4 s on 4 vCPUs (AMD EPYC).", "Together these used 19 vCPU-minutes."]}}